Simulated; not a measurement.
{"capacitor": "A film of polar (Pca2₁) Hf₀.₅Zr₀.₅O₂ (111), 6 cation planes thick, at the polar bulk's lattice, between Ru(0001) electrodes, with In in place of all the outermost cations and 1/2 O removed for each outermost cation at the top face", "model": "It's a periodic stack at 0 K, which starts as one domain with abrupt, coherent interfaces, though the search may move their outermost anions. One slab of the electrode joins the film's top to the next image's bottom, which shorts the capacitor. The cell's area is 45.3 Å², each plane has 4 of the film's cations, and the electrodes are strained onto it. The alloy is one ordered arrangement, with the same composition in every layer, so its gap can differ from a random alloy's. Unless a change is named, the film starts stoichiometric, with each face ending in a whole plane of O, one for each outermost cation. Its polar axis is at about 55° to its normal. Polarisation is counted from the cubic fluorite's, with every O kept between its two planes of cations.", "method": "Plane-wave PAW DFT in VASP 6.6.1 at 520 eV, with 4 irreducible k-points, Gaussian smearing of 0.15 eV and no spin. For each face the learned potential PET-MAD proposed structures, from a basin-hopping search of the registry and the outermost atoms' places, at one orientation of the electrode. Where it found several low ones, they were ranked by three DFT steps each, in a film of 4 cation planes whose middle was held as in the bulk. The whole stack's atoms and its third cell vector were then relaxed in r²SCAN+rVV10, with PET-MAD proposing the steps. Every other method is a single point on that structure. A barrier is the distance from the Fermi level to the film's band edge, extrapolated to its outermost cations along the straight line of the electrostatic potential at its middle's atoms, whose slope is the field. In a polar (001) fluorite that line is fitted with a tail from each face, which falls to 31% a plane, so its field is the one that the middle would have without the faces' distortions. r²SCAN+rVV10's edges are those of a crystal that repeats the film's middle, on a Γ-centred mesh and without spin–orbit coupling. Each other method's edges are those, moved by its difference from r²SCAN+rVV10 in the bulk. r²SCAN+rVV10, PBEsol, LDA and RPBE, whose gaps are too small, are each self-consistent in the whole stack. The values with HSE06's edges keep r²SCAN+rVV10's potential and Fermi level in the stack. The polarisation is the Berry phase of the crystal that repeats the middle, and the displacement field adds the electrons' response to the film's field, by PBEsol's optical permittivity. A layer's offset is null where it lacks a fifth or more of the bulk's anions. A contact is a pair within 1.2 times the sum of its covalent radii, and isn't a bond where anions lie between two metals.", "known_errors": "These ideal interfaces miss our marks against measured ones, which are rough, oxidised and full of defects. Our 52 barriers with HSE06's edges are a mean of 0.6 eV (28%) off, counting three that we couldn't calculate as wholly wrong, and their changes between electrodes 0.47 eV (94%), with 71% of signs right. In GaN the Fermi level always came out too near the valence band, by up to 1.2 eV. In our own tests, HSE06 in the whole stack differed from its edges alone by a mean of 0.15 eV, and by up to 0.7 (25%). An electrode twice as thick moved two stacks' barriers by up to 0.07 eV (3%), and Quantum ESPRESSO matched VASP's PBEsol barriers to a mean of 0.01 eV (under 1%). The barriers' changes on switching also miss our mark. Eight are a mean of 0.7 eV (130%) from measured ones, which is worse than guessing no change. SrRuO₃'s screening length on BaTiO₃ is 2.1 and 3.4 times two measured ones. An electrode twice as thick moved two stacks' changes by 0.05 eV (14 and 10%). The four built-in voltages that we checked against measurements were a mean of 1.3 V (about 190%) off, and two had the wrong sign. These energies have no measured values to be checked against. Faces of nearly the same energy can have very different barriers, and the search can miss a lower one. Between HfO₂, Hf₀.₅Zr₀.₅O₂ and ZrO₂ on one electrode, beyond the usual shift between those films, 30% of the barriers differed by over 0.25 eV (14% of their mean), and the worst by 2.5 eV, which can reverse the change on switching. So such a difference may come from the face that was found, and not from the film or electrode.", "numerical_checks": {"polarised_upwards": "The relaxation took 5 DFT points, and left a largest force of 0.022 eV/Å. A single point with spin ended with no moment over 0.05 µB. A finer k-mesh moves PBEsol's barriers by up to 0.005 eV (0.1% of its gap), and the voltage across the film from 0.960 to 0.954 V (by 1%).", "polarised_downwards": "The relaxation took 5 DFT points, and left a largest force of 0.018 eV/Å. A single point with spin ended with no moment over 0.05 µB. A finer k-mesh moves PBEsol's barriers by up to 0.006 eV (0.2% of its gap), and the voltage across the film from 0.649 to 0.659 V (by 1%)."}, "the_film's_bulk": {"lattice": "stress-free", "atoms_in_its_cell": 12, "that_cell's_r²SCAN+rVV10_edges_A": [5.245, 5.035, 5.057], "angles_deg": [90.0, 90.0, 90.0], "gaps_eV": {"r²SCAN+rVV10": 4.59, "PBEsol": 4.03, "LDA": 3.97, "RPBE": 4.14, "TASK": 5.33, "HSE06": 5.75}, "the_polar_phase's_r²SCAN+rVV10_polarisation_across_the_film_uC_per_cm2": 31.9, "its_PBEsol_optical_permittivity": 5.31}, "the_electrodes": {"crystal": "hcp Ru", "face": "Ru(0001)", "r²SCAN+rVV10_bulk_a_b_c_A": [2.699, 2.699, 4.255], "principal_strains_to_fit_the_film_percent": [2.6, -0.1], "atomic_planes": 6, "atoms_in_its_first_plane": {"Ru": 7}}, "on_switching": {"about": "Each polarity has its own lowest interfaces, so these include any change in their bonding or registry, which a real electrode may not follow. The effective screening length is ε₀ times the barrier's change over the displacement field's, and is negative where that bonding outweighs the imperfect screening.", "the_bottom_electrode": {"electron_barrier_with_the_polarisation_pointing_away_less_towards_it_eV": {"r²SCAN+rVV10": -0.13, "PBEsol": -0.11, "LDA": -0.1, "RPBE": -0.1, "the_methods_agree_in_sign": "yes", "PBEsol_on_a_finer_k-mesh": -0.1}, "r²SCAN+rVV10_effective_screening_length_A": -0.016}, "the_top_electrode": {"electron_barrier_with_the_polarisation_pointing_away_less_towards_it_eV": {"r²SCAN+rVV10": -0.23, "PBEsol": -0.2, "LDA": -0.19, "RPBE": -0.22, "the_methods_agree_in_sign": "yes", "PBEsol_on_a_finer_k-mesh": -0.2}, "r²SCAN+rVV10_effective_screening_length_A": -0.03}, "built-in_voltage_as_the_top's_electron_barrier_less_the_bottom's_interpolated_to_no_displacement_field_V": {"r²SCAN+rVV10": 0.78, "PBEsol": 0.75, "LDA": 0.76, "RPBE": 0.76, "the_methods_agree_in_sign": "yes"}, "mean_of_the_two_electron_barriers_upwards_less_downwards_eV": {"r²SCAN+rVV10": 0.05, "PBEsol": 0.04, "LDA": 0.04, "RPBE": 0.06, "the_methods_agree_in_sign": "too close to tell"}, "energy_polarised_upwards_less_downwards_J_per_m2": {"r²SCAN+rVV10": -0.7, "PBEsol": -0.61, "LDA": -0.64, "RPBE": -0.59, "the_methods_agree_in_sign": "yes", "PBEsol_on_a_finer_k-mesh": -0.6}, "r²SCAN+rVV10_voltage_on_the_top_electrode_that_would_make_both_equally_stable_to_first_order_V": 1.01}, "what_the_change_does": {"about": "These are against the same capacitor with no change. The changed face was searched afresh, so they include any change in its reconstruction or registry, which can outweigh a small change's own effect.", "without_the_change": "It stays polar, with 109% of the bulk's polarisation across its middle.", "polarised_upwards": {"outcome": "It stays polar, with 136% of the bulk's polarisation across its middle.", "shift_of_the_top's_electron_barrier_eV": {"r²SCAN+rVV10": 0.88, "PBEsol": 0.83, "LDA": 0.84, "RPBE": 0.85, "the_methods_agree_in_sign": "yes"}}, "polarised_downwards": {"outcome": "It stays polar, with 76% of the bulk's polarisation across its middle.", "shift_of_the_top's_electron_barrier_eV": {"r²SCAN+rVV10": 0.85, "PBEsol": 0.82, "LDA": 0.83, "RPBE": 0.82, "the_methods_agree_in_sign": "yes"}}}, "polarised_upwards": {"outcome": "It stays polar, with 136% of the bulk's polarisation across its middle.", "between_the_outermost_cation_planes_A": 14.72, "barriers_at_the_bottom_and_top_eV": {"HSE06's edges on r²SCAN+rVV10's line-up": {"for_electrons": [2.3, 3.33], "for_holes": [3.42, 2.4]}, "r²SCAN+rVV10": {"for_electrons": [1.88, 2.9], "for_holes": [2.69, 1.66]}, "PBEsol": {"for_electrons": [1.62, 2.58], "for_holes": [2.38, 1.42]}, "LDA": {"for_electrons": [1.57, 2.52], "for_holes": [2.38, 1.42]}, "RPBE": {"for_electrons": [1.69, 2.66], "for_holes": [2.42, 1.45]}, "PBEsol_on_a_finer_k-mesh": {"for_electrons": [1.62, 2.57], "for_holes": [2.38, 1.42]}}, "upward_field_in_the_film_MV_per_cm": {"r²SCAN+rVV10": 6.9, "PBEsol": 6.5, "LDA": 6.5, "RPBE": 6.6}, "r²SCAN+rVV10_in_the_middle": {"upward_polarisation_of_its_structure_at_no_field_uC_per_cm2": 43.4, "upward_displacement_field_uC_per_cm2": 46.6, "strain_across_the_film_percent": -0.1}, "r²SCAN+rVV10_cation_planes_from_the_bottom": {"height_A": [0.0, 2.96, 5.91, 8.86, 11.81, 14.72], "cations'_offset_above_their_layer's_anions_A": [0.19, 0.22, 0.21, 0.21, 0.22, null], "that_offset_in_the_bulk_A": [0.17, 0.17, 0.17, 0.17, 0.17, 0.17], "states_at_the_Fermi_level_per_eV_and_cation": [0.08, 0.0046, 0.0002, 0.00025, 0.0056, 0.071], "cations'_mean_Bader_charge_e": [2.58, 2.67, 2.67, 2.67, 2.66, 1.56]}, "r²SCAN+rVV10_interfaces": {"bottom": {"outermost_cations_to_the_electrode's_first_plane_A": 2.91, "that_plane's_buckling_A": 0.17, "outermost_non-metals'_heights_beyond_those_cations_A": {"O": [0.76, 0.83, 0.87, 1.01]}, "contacts_from_the_film_to_the_electrode": [{"pair": "O–Ru", "per_nm2": 11.0, "shortest_and_mean_A": [1.97, 2.17]}, {"pair": "Zr–Ru", "per_nm2": 17.7, "shortest_and_mean_A": [3.0, 3.47]}, {"pair": "Hf–Ru", "per_nm2": 15.5, "shortest_and_mean_A": [3.01, 3.44]}], "Bader_charge_of_the_electrode's_nearer_half_e_per_nm2": 1.58, "outermost_non-metals'_mean_Bader_charges_e": {"O": -1.24}, "search": "Of 192 structures relaxed on PET-MAD, no other was distinct and low enough to try in DFT."}, "top": {"outermost_cations_to_the_electrode's_first_plane_A": 2.61, "that_plane's_buckling_A": 0.06, "outermost_non-metals'_heights_beyond_those_cations_A": {"O": [0.47, 1.37]}, "contacts_from_the_film_to_the_electrode": [{"pair": "O–Ru", "per_nm2": 8.8, "shortest_and_mean_A": [2.05, 2.09]}, {"pair": "In–Ru", "per_nm2": 19.9, "shortest_and_mean_A": [2.74, 3.0]}], "Bader_charge_of_the_electrode's_nearer_half_e_per_nm2": 0.68, "outermost_non-metals'_mean_Bader_charges_e": {"O": -1.11}, "search": "PET-MAD relaxed 192 structures, and DFT tried 4. In J/m² over the chosen one they had 0.00, 0.06, 0.14, 0.23 in r²SCAN+rVV10, roughly, and 0.00, 0.03, 0.11, 0.15 on PET-MAD."}}, "r²SCAN+rVV10_structure": {"formula": "O46Hf10Zr10In4Ru42", "cell_A": [[-3.486, 6.227, 0.0], [-7.27, 0.0, 0.0], [2.779, 0.591, 30.678]], "only_these_atoms_are_printed": "those from 0.7 Å inside the outermost cations' planes to 3.7 Å outside", "atoms_x_y_z_A": "Ru -7.85 4.69 -2.97; Ru -5.82 2.94 -2.97; Ru -3.80 1.14 -2.95; Ru -6.32 0.36 -2.93; Ru -1.17 1.99 -2.90; Ru -3.26 3.83 -2.86; Ru -5.33 5.57 -2.81; O -7.81 4.45 -1.01; O -1.06 1.63 -0.87; O -5.62 1.06 -0.83; O -3.28 4.19 -0.76; O -5.45 5.34 -0.47; Hf -3.52 6.19 -0.12; Zr -5.18 3.19 -0.05; Zr -7.33 6.20 -0.02; Hf -8.94 3.23 0.18; O -3.49 2.00 0.49; O -4.97 5.38 14.10; In -3.13 4.47 14.55; In -6.75 4.32 14.69; In -1.24 1.29 14.82; In -4.76 1.50 14.83; O -8.71 3.46 15.20; O -9.73 6.09 16.09; Ru -8.08 5.89 17.30; Ru -6.73 1.51 17.30; Ru -2.14 0.58 17.33; Ru -4.11 2.40 17.33; Ru -8.75 3.24 17.33; Ru -3.63 4.97 17.35; Ru -6.14 4.14 17.36"}}, "polarised_downwards": {"outcome": "It stays polar, with 76% of the bulk's polarisation across its middle.", "between_the_outermost_cation_planes_A": 14.75, "barriers_at_the_bottom_and_top_eV": {"HSE06's edges on r²SCAN+rVV10's line-up": {"for_electrons": [2.43, 3.09], "for_holes": [3.26, 2.6]}, "r²SCAN+rVV10": {"for_electrons": [2.01, 2.67], "for_holes": [2.53, 1.87]}, "PBEsol": {"for_electrons": [1.73, 2.38], "for_holes": [2.24, 1.59]}, "LDA": {"for_electrons": [1.67, 2.33], "for_holes": [2.25, 1.59]}, "RPBE": {"for_electrons": [1.79, 2.44], "for_holes": [2.29, 1.64]}, "PBEsol_on_a_finer_k-mesh": {"for_electrons": [1.72, 2.38], "for_holes": [2.25, 1.59]}}, "upward_field_in_the_film_MV_per_cm": {"r²SCAN+rVV10": 4.5, "PBEsol": 4.4, "LDA": 4.5, "RPBE": 4.4}, "r²SCAN+rVV10_in_the_middle": {"upward_polarisation_of_its_structure_at_no_field_uC_per_cm2": -24.2, "upward_displacement_field_uC_per_cm2": -22.1, "strain_across_the_film_percent": 0.0}, "r²SCAN+rVV10_cation_planes_from_the_bottom": {"height_A": [0.0, 2.93, 5.89, 8.84, 11.79, 14.75], "cations'_offset_above_their_layer's_anions_A": [-0.19, -0.14, -0.15, -0.14, -0.12, null], "that_offset_in_the_bulk_A": [-0.17, -0.17, -0.17, -0.17, -0.17, -0.17], "states_at_the_Fermi_level_per_eV_and_cation": [0.11, 0.0054, 0.00029, 0.00022, 0.004, 0.069], "nearest_phase_of_each_layer": ["polar downwards, but distorted", "polar downwards", "polar downwards", "polar downwards", "polar downwards", null], "cations'_mean_Bader_charge_e": [2.53, 2.67, 2.67, 2.67, 2.67, 1.62]}, "r²SCAN+rVV10_interfaces": {"bottom": {"outermost_cations_to_the_electrode's_first_plane_A": 2.84, "that_plane's_buckling_A": 0.16, "outermost_non-metals'_heights_beyond_those_cations_A": {"O": [-0.21, 0.68, 0.79, 0.82]}, "contacts_from_the_film_to_the_electrode": [{"pair": "O–Ru", "per_nm2": 6.6, "shortest_and_mean_A": [2.04, 2.09]}, {"pair": "Zr–Ru", "per_nm2": 17.7, "shortest_and_mean_A": [2.99, 3.43]}, {"pair": "Hf–Ru", "per_nm2": 13.3, "shortest_and_mean_A": [3.02, 3.32]}], "Bader_charge_of_the_electrode's_nearer_half_e_per_nm2": -0.53, "outermost_non-metals'_mean_Bader_charges_e": {"O": -1.27}, "search": "PET-MAD relaxed 192 structures, and DFT tried 4. In J/m² over the chosen one they had 0.00, 0.05, 0.06, 0.30 in r²SCAN+rVV10, roughly, and 0.00, 0.02, 0.09, 0.31 on PET-MAD."}, "top": {"outermost_cations_to_the_electrode's_first_plane_A": 2.75, "that_plane's_buckling_A": 0.14, "outermost_non-metals'_heights_beyond_those_cations_A": {"O": [1.25, 1.62]}, "contacts_from_the_film_to_the_electrode": [{"pair": "O–Ru", "per_nm2": 15.5, "shortest_and_mean_A": [1.99, 2.12]}, {"pair": "In–Ru", "per_nm2": 17.7, "shortest_and_mean_A": [2.73, 3.12]}], "the_film_is_reconstructed_here": "Its atoms under the outermost cations lie up to 0.5 Å from the bulk's sites.", "Bader_charge_of_the_electrode's_nearer_half_e_per_nm2": 2.3, "outermost_non-metals'_mean_Bader_charges_e": {"O": -1.04}, "search": "PET-MAD relaxed 192 structures, and DFT tried 4. In J/m² over the chosen one they had 0.00, 0.01, 0.05, 0.05 in r²SCAN+rVV10, roughly, and 0.00, 0.02, 0.03, 0.04 on PET-MAD."}}, "r²SCAN+rVV10_structure": {"formula": "O46In4Hf10Zr10Ru42", "cell_A": [[-3.486, 6.227, 0.0], [-7.27, 0.0, 0.0], [-2.698, 0.149, 30.798]], "only_these_atoms_are_printed": "those from 0.7 Å inside the outermost cations' planes to 3.7 Å outside", "atoms_x_y_z_A": "Ru -8.20 2.22 -2.91; Ru -6.11 0.46 -2.87; Ru -2.91 3.95 -2.85; Ru -5.52 3.05 -2.84; Ru -3.47 1.36 -2.84; Ru -7.64 4.90 -2.81; Ru -4.85 5.86 -2.75; O -5.76 2.87 -0.82; O -7.83 4.63 -0.79; O -4.26 6.12 -0.68; Hf -5.91 4.89 -0.09; Zr -9.73 4.96 -0.06; Zr -7.56 1.98 0.00; Hf -4.08 2.00 0.15; O -2.17 2.74 0.21; O -5.77 0.76 0.55; O -7.37 4.16 14.21; In -5.64 2.91 14.52; In -1.88 2.96 14.72; In -7.00 6.12 14.88; In -3.50 5.97 14.89; O -5.18 1.07 15.31; O -7.59 1.90 16.01; O -5.58 4.05 16.37; Ru -6.11 5.69 17.46; Ru -4.68 1.15 17.48; Ru -3.94 3.86 17.49; Ru -8.81 4.79 17.50; Ru -2.00 2.11 17.50; Ru -7.26 0.38 17.54; Ru -6.78 2.92 17.60"}}, "run_times": ["r²SCAN+rVV10 relaxation of the film's bulk crystal in VASP (12 atoms): 830 s on 32 vCPUs (AMD EPYC).", "r²SCAN+rVV10, PBEsol, LDA, RPBE, TASK band edges of the film's bulk crystal in VASP (12 atoms): 117 s on 32 vCPUs (AMD EPYC).", "HSE06 band edges of the film's bulk crystal in VASP (12 atoms): 3,415 s on 32 vCPUs (AMD EPYC).", "r²SCAN+rVV10 Berry phases and PBEsol optical permittivity of the film's bulk crystal in VASP (12 atoms): 938 s on 32 vCPUs (AMD EPYC).", "r²SCAN+rVV10 relaxation of an electrode's bulk crystal in VASP (2 atoms): 217 s on 16 vCPUs (AMD EPYC).", "search for an interface's structure with the learned potential PET-MAD, 4 runs (76 to 78 atoms): 348 to 415 s each on 32 vCPUs (AMD EPYC).", "first relaxation of a capacitor with the learned potential PET-MAD, 15 runs (88 to 114 atoms): 10 to 27 s each on 8 vCPUs (AMD EPYC, Intel Xeon).", "r²SCAN+rVV10 relaxation of a capacitor in VASP, with steps from PET-MAD, 15 runs (88 to 114 atoms): 1,007 to 2,600 s each on 32 vCPUs (AMD EPYC, Intel Xeon).", "r²SCAN+rVV10 single point of a capacitor in VASP, with Bader charges by critic2, 3 runs (112 to 114 atoms): 701 to 1,169 s each on 32 vCPUs (AMD EPYC, Intel Xeon).", "PBEsol, LDA, RPBE single points of a capacitor in VASP, 3 runs (112 to 114 atoms): 780 to 1,121 s each on 32 vCPUs (AMD EPYC, Intel Xeon).", "PBEsol single point of a capacitor in VASP, 3 runs (112 to 114 atoms): 696 to 1,510 s each on 32 vCPUs (AMD EPYC, Intel Xeon).", "r²SCAN+rVV10 single point of a capacitor with spin in VASP, 3 runs (112 to 114 atoms): 1,820 to 2,707 s each on 32 vCPUs (Intel Xeon).", "single points of a capacitor in VASP, with no result, 2 runs: 1,726 to 2,166 s each on 32 vCPUs (AMD EPYC, Intel Xeon).", "r²SCAN+rVV10 band edges and Berry phase of a crystal that repeats the film's middle in VASP, 3 runs (12 atoms): 73 to 102 s each on 32 vCPUs (AMD EPYC, Intel Xeon).", "TASK single point of a capacitor in VASP (114 atoms): 727 s on 32 vCPUs (Intel Xeon)."]}